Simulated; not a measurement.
{"formula": "Ti2Al", "space_group": "Pnma", "property": "Bader charges", "method": {"name": "r²SCAN, with Bader's analysis of the density", "program": "our DFT code", "known_error": "In our tests on over 100 crystals, our DFT code's and VASP's mean charges of an element differed by 0.01 e in the median, and by about 0.3 e at most, in perchlorates, where our DFT code's match a calculation with all the electrons."}, "notes": ["A Bader charge is not an oxidation state: in a salt it's usually smaller, and in an alloy it also counts how the atoms share the space.", "Our own script averages the atoms' charges, and gives any maximum of the density on a bond between two like atoms of a non-metal or metalloid to those atoms.", "Electrons between the atoms, as in an electride, count as an atom's unless the density has a maximum there."], "caution": "The crystal's structure or ground state is in some doubt; see the notes after the results.", "values": {"mean_charges_e": {"Ti": 0.59, "Al": -1.17}, "mean_basin_volumes_Å3": {"Ti": 14.3, "Al": 21.3}}, "structure": {"cell": {"a": 5.177, "b": 4.542, "c": 8.495}, "sites": [["Ti", "4c", 0.1189, 0.25, 0.1853], ["Ti", "4c", 0.1798, 0.25, 0.5153], ["Al", "4c", 0.1907, 0.25, 0.8416]], "relaxed_in": "r²SCAN", "starting_structure": "a calculated one from the Alexandria database"}, "ground_state": {"method": "r²SCAN", "program": "our DFT code", "energy_above_hull_meV_per_atom": 9, "magnetic_order": "antiferromagnetic"}, "notes_on_the_results": {"notes": ["The remaining notes are on the crystal's structure and ground state.", "Only some starts reach its moments, and DFT often gives such a metal moments that the real one lacks, so this one's may not be real."]}, "run_times": {"this_property": ["Our DFT code, r²SCAN single point with Bader charges (12 atoms, 432 k-points, spin-polarised): 83 s on 16 vCPUs (Intel Xeon)."]}}